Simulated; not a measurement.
{"material": "Pm-3m MgAu(110) on Fm-3m CoSi₂(111)", "family": "joints between two conductors", "design": {"substrate": "CoSi2", "film": "MgAu", "fit": 1}, "method": "One abrupt interface between two stoichiometric slabs in vacuum, at 0 K, with the film strained to the substrate. Indices are on the axes of each space group's standard setting. Each crystal was relaxed beforehand in r²SCAN+rVV10 in VASP. The learned potential PET-MAD ranked its faces and endings, and with D3 chose the arrangement, and but for magnetic metals and some other magnets set the film's thinning and inner displacements and each slab's far face, which DFT holds as they are. r²SCAN+rVV10 in our DFT code (PAW, 480 eV, dipole correction) relaxed up to 6 Å on each side of the interface, and the same atoms of each slab alone, for up to three pairs of endings. The values are those of the pair with the highest work of separation less the cost of its two cuts, which is the potential's less what the bare slabs gain in DFT.", "check_against_measurements": {"summary": "The works were compared with published values for 30 pairs. The 6 pairs of solid elements, whose values rest on estimated surface energies, were 0.27 J/m² off (root mean square), but the 24 of a metal on a carbide, nitride or boride, mostly measured as liquid drops and then raised by 28% (the median by which the solid metals' calculated surface energies exceed their liquids' measured surface tensions), were 1.3 J/m² too high on average, and their differences hardly beat predicting none (1.15 against 1.26 J/m²). The work functions of 41 faces, nearly all of elements, were 0.31 eV off, and 0.11 eV too low on average. Works between other compounds, and the distance, are unchecked. About a fifth of the library was added after this comparison: most of its magnets, ordered alloys and semimetals, every crystal of over 24 atoms, and those with Pr, Nd or a noble gas.", "properties": {"work of separation": {"bar": "missed, with an error in a change of 1.18 J/m², against a bar of 0.45 and 1.44 for predicting no change", "least_change_taken_as_resolved": "1.45 J/m²"}, "contact potential": {"bar": "missed, with an error in a change of 0.41 eV, against a bar of 0.30 and 0.82 for predicting no change", "least_change_taken_as_resolved": "0.45 eV"}}}, "warnings": ["Nothing tests how far the two crystals would react in time, or whether this interface could be grown. Other faces, endings or oxygen contents can give very different values."], "substrate": {"formula": "CoSi2", "space_group": "Fm-3m", "lattice_lengths_A": [5.308, 5.308, 5.308], "face": "(111)", "cells_in_the_ending": 1, "outer_planes_before_relaxing": "Si, Co at 0.8 Å, Si at 1.5 Å", "on_the_relaxed_bare_face": "each element's outermost atom lies at a depth of 0.0 Å for Si and 0.6 Å for Co", "bare_work_function_eV": 5.23}, "film": {"formula": "MgAu", "space_group": "Pm-3m", "lattice_lengths_A": [3.253, 3.253, 3.253], "face": "(110)", "cells_in_the_ending": 1, "outer_planes_before_relaxing": "MgAu, MgAu at 2.3 Å", "on_the_relaxed_bare_face": "each element's outermost atom lies at a depth of 0.0 Å for Mg and 0.1 Å for Au", "note": "The lattice lengths are the unstrained crystal's, and the bare levels the strained film's.", "bare_work_function_eV": 4.17}, "fit": "4 cells of MgAu(110) on 5 of CoSi₂(111), with [001] along [1-21], in 61.0 Å² and 100 atoms; the film is strained by +2.0% and −0.1% in the plane and −0.2% along its normal", "values": {"work_of_separation_J_per_m2": 2.28, "shortest_distance_across_A": 2.42, "contact_potential_eV": -1.05}, "standard_errors": {}, "definitions": {"work_of_separation_J_per_m2": "The energy to part the interface into two relaxed slabs, with the film still strained.", "shortest_distance_across_A": "The shortest distance between an atom of the substrate and one of the film.", "contact_potential_eV": "The film's work function less the substrate's, on the bare faces that join."}, "search": ["the learned potential PET-MAD, with D3's dispersion, relaxed 32 placings, and has a work of separation of 2.39 J/m² for this one", "CoSi₂ ends, before relaxing and in one cell of its face, in Si, Co at 0.8 Å, Si at 1.5 Å", "MgAu ends, before relaxing and in one cell of its face, in MgAu, MgAu at 2.3 Å"], "other_endings": [], "bonding": "shortest distance across 2.42 Å (Au–Si, the film's atom first); contacts within 1.17 times their covalent radii and 0.7 Å of both atoms' shortest: Au–Si 8.2 per nm² at 2.42–2.81 Å, Mg–Si 9.8 per nm² at 2.70–2.86 Å, Mg–Co 6.6 per nm² at 2.79–2.93 Å, Au–Co 4.9 per nm² at 2.80–3.02 Å", "structure": {"cell_A": [[0.0, 6.501, 0.0], [-9.383, -3.25, 0.0], [0.0, 0.0, 35.84]], "symbols": "Si Co Si Si Co Si Si Co Si Si Co Si Si Co Si Si Co Si Si Co Si Si Co Si Si Co Si Si Co Si Si Co Si Si Co Si Si Co Si Si Co Si Si Co Si Si Co Si Si Co Si Si Co Si Si Co Si Si Co Si Mg Au Mg Au Mg Au Mg Au Mg Au Mg Au Mg Au Mg Au Mg Au Mg Au Mg Au Mg Au Mg Au Mg Au Mg Au Mg Au Mg Au Mg Au Mg Au Mg Au", "substrate_atoms": 60, "positions_from_the_learned_potential_A": [[-7.51, 2.17, 7.09], [-7.51, -0.0, 7.7], [-5.63, 1.08, 8.48], [-7.51, 0.0, 10.01], [-5.64, 1.08, 10.78], [-7.51, 2.17, 11.54], [-5.63, 1.07, 13.07], [-7.49, 2.16, 13.86], [-7.51, -0.0, 14.63], [-7.48, 2.16, 16.13], [-7.55, 0.0, 16.99], [-5.61, 1.06, 17.48], [-3.76, 2.17, 7.09], [-3.76, -0.0, 7.7], [-1.88, 1.08, 8.48], [-3.76, 0.0, 10.01], [-1.88, 1.08, 10.78], [-3.76, 2.17, 11.54], [-1.88, 1.09, 13.07], [-3.77, 2.17, 13.84], [-3.76, -0.0, 14.56], [-3.76, 2.16, 16.09], [-3.77, -0.01, 16.85], [-1.88, 1.05, 17.43], [-5.64, -1.08, 7.09], [-5.63, 3.25, 7.7], [-3.76, 4.33, 8.48], [-5.63, 3.25, 10.01], [-3.76, 4.33, 10.78], [-5.63, -1.08, 11.54], [-3.77, 4.34, 13.07], [-5.65, -1.09, 13.86], [-5.63, 3.25, 14.63], [-5.66, -1.09, 16.12], [-5.59, 3.25, 16.98], [-3.69, 4.36, 17.43], [-0.01, 2.17, 7.09], [-0.0, 6.5, 7.7], [-7.51, -2.17, 8.48], [-0.0, 0.0, 10.01], [-7.51, -2.17, 10.78], [-0.0, 2.17, 11.54], [-7.51, -2.18, 13.07], [-9.38, -1.08, 13.84], [-9.38, 3.25, 14.57], [-9.38, -1.09, 16.1], [-9.38, 3.24, 16.87], [-7.53, -2.19, 17.48], [-1.88, 5.42, 7.09], [-1.88, 3.25, 7.7], [-0.0, 4.33, 8.48], [-1.88, 3.25, 10.01], [-0.01, 4.33, 10.78], [-1.88, 5.42, 11.54], [-9.37, 1.09, 13.07], [-1.88, 5.42, 13.82], [-1.88, 3.25, 14.56], [-1.88, 5.42, 16.06], [-1.88, 3.22, 16.84], [-0.07, 4.35, 17.44], [-4.16, -0.67, 28.75], [-1.81, 4.21, 28.62], [-1.81, 5.83, 26.43], [-4.15, 4.21, 26.42], [-4.15, -0.67, 24.14], [-1.8, 4.21, 24.14], [-1.83, 5.74, 21.87], [-4.19, 4.19, 21.7], [-4.15, -0.55, 19.53], [-1.85, 4.09, 19.48], [-8.85, 2.58, 28.75], [-6.51, 0.96, 28.62], [-6.5, 2.58, 26.43], [-8.85, 0.96, 26.42], [-8.84, 2.58, 24.14], [-6.5, 0.96, 24.14], [-6.52, 2.57, 21.88], [-8.83, 0.95, 21.75], [-8.91, 2.69, 19.54], [-6.65, 0.9, 19.68], [-4.16, 2.58, 28.75], [-1.81, 0.96, 28.62], [-1.81, 2.58, 26.43], [-4.15, 0.96, 26.42], [-4.15, 2.58, 24.14], [-1.8, 0.96, 24.14], [-1.83, 2.66, 21.92], [-4.14, 0.98, 21.85], [-4.2, 2.53, 19.44], [-1.83, 1.01, 19.85], [-8.85, -0.67, 28.75], [-6.51, 4.21, 28.62], [-6.5, -0.67, 26.43], [-8.85, -2.29, 26.42], [-8.84, -0.67, 24.14], [-6.5, 4.21, 24.14], [-6.51, -0.7, 21.89], [-8.92, -2.28, 21.85], [-8.86, -0.71, 19.47], [-6.42, 4.15, 19.66]], "relaxed_positions_A": [[-7.51, 2.17, 7.09], [-7.51, -0.0, 7.7], [-5.63, 1.08, 8.48], [-7.51, 0.0, 10.01], [-5.64, 1.08, 10.78], [-7.51, 2.17, 11.54], [-5.63, 1.07, 13.07], [-7.49, 2.16, 13.87], [-7.51, -0.01, 14.63], [-7.47, 2.15, 16.13], [-7.54, -0.01, 16.99], [-5.61, 1.05, 17.49], [-3.76, 2.17, 7.09], [-3.76, -0.0, 7.7], [-1.88, 1.08, 8.48], [-3.76, 0.0, 10.01], [-1.88, 1.08, 10.78], [-3.76, 2.17, 11.54], [-1.87, 1.09, 13.07], [-3.76, 2.17, 13.84], [-3.75, -0.01, 14.56], [-3.75, 2.15, 16.1], [-3.76, -0.02, 16.86], [-1.87, 1.05, 17.44], [-5.64, -1.08, 7.09], [-5.63, 3.25, 7.7], [-3.76, 4.33, 8.48], [-5.63, 3.25, 10.01], [-3.76, 4.33, 10.78], [-5.63, -1.08, 11.54], [-3.76, 4.33, 13.08], [-5.64, -1.09, 13.86], [-5.62, 3.24, 14.63], [-5.65, -1.1, 16.13], [-5.58, 3.24, 16.98], [-3.69, 4.35, 17.44], [-0.01, 2.17, 7.09], [-0.0, 6.5, 7.7], [-7.51, -2.17, 8.48], [-0.0, 0.0, 10.01], [-7.51, -2.17, 10.78], [-0.0, 2.17, 11.54], [-7.5, -2.18, 13.08], [-9.37, -1.08, 13.84], [-9.37, 3.24, 14.57], [-9.38, -1.1, 16.11], [-9.37, 3.23, 16.87], [-7.51, -2.2, 17.5], [-1.88, 5.42, 7.09], [-1.88, 3.25, 7.7], [-0.0, 4.33, 8.48], [-1.88, 3.25, 10.01], [-0.01, 4.33, 10.78], [-1.88, 5.42, 11.54], [-9.37, 1.08, 13.08], [-1.87, 5.41, 13.82], [-1.87, 3.24, 14.57], [-1.87, 5.42, 16.07], [-1.88, 3.22, 16.85], [-0.06, 4.35, 17.45], [-4.16, -0.66, 28.82], [-1.82, 4.21, 28.69], [-1.81, 5.84, 26.5], [-4.16, 4.21, 26.49], [-4.16, -0.66, 24.21], [-1.81, 4.21, 24.21], [-1.83, 5.76, 21.92], [-4.22, 4.18, 21.78], [-4.15, -0.57, 19.57], [-1.82, 4.1, 19.51], [-8.86, 2.59, 28.82], [-6.51, 0.96, 28.69], [-6.51, 2.59, 26.5], [-8.85, 0.96, 26.49], [-8.85, 2.59, 24.21], [-6.5, 0.96, 24.21], [-6.53, 2.56, 21.95], [-8.83, 0.94, 21.79], [-8.91, 2.68, 19.57], [-6.62, 0.91, 19.72], [-4.16, 2.59, 28.82], [-1.82, 0.96, 28.69], [-1.81, 2.59, 26.5], [-4.16, 0.96, 26.49], [-4.16, 2.59, 24.21], [-1.81, 0.96, 24.21], [-1.82, 2.67, 21.98], [-4.12, 1.0, 21.89], [-4.2, 2.55, 19.48], [-1.84, 1.03, 19.86], [-8.86, -0.66, 28.82], [-6.51, 4.21, 28.69], [-6.51, -0.66, 26.5], [-8.85, -2.29, 26.49], [-8.85, -0.66, 24.21], [-6.5, 4.21, 24.21], [-6.49, -0.68, 21.95], [-8.89, -2.26, 21.88], [-8.84, -0.7, 19.5], [-6.44, 4.15, 19.71]], "largest_force_eV_per_A": 0.012}, "run_times": ["structure search with the learned potential PET-MAD and D3 (100 atoms): 105 s on 16 vCPUs (Intel Xeon).", "r²SCAN+rVV10 relaxation of a slab in our DFT code, 3 runs (40 to 100 atoms): 21 to 209 s each on 16 vCPUs (AMD EPYC).", "r²SCAN+rVV10 single point of a slab in our DFT code, 3 runs (40 to 100 atoms): 41 to 172 s each on 16 vCPUs (AMD EPYC, Intel Xeon)."]}